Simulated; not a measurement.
{"formula": "Ba2Au12Al7", "space_group": "P-6", "property": "Bader charges", "method": {"name": "r²SCAN, with Bader's analysis of the density", "program": "our DFT code", "known_error": "In our tests on over 100 crystals, our DFT code's and VASP's mean charges of an element differed by 0.01 e in the median, and by about 0.3 e at most, in perchlorates, where our DFT code's match a calculation with all the electrons."}, "notes": ["Sites are numbered by element in the order of the structure's list, and are given only where an element's atoms differ by 0.05 e or more.", "A Bader charge is not an oxidation state: in a salt it's usually smaller, and in an alloy it also counts how the atoms share the space.", "Our own script averages the atoms' charges, and gives any maximum of the density on a bond between two like atoms of a non-metal or metalloid to those atoms.", "Electrons between the atoms, as in an electride, count as an atom's unless the density has a maximum there.", "The values leave out spin–orbit coupling."], "structure": {"cell": {"a": 10.3, "c": 4.426}, "sites": [["Ba", "1a", 0, 0, 0], ["Ba", "1d", "1/3", "2/3", 0.5], ["Au", "3j", 0.1585, 0.3888, 0], ["Au", "3j", 0.3745, 0.1765, 0], ["Au", "3k", 0.0202, 0.7613, 0.5], ["Au", "3k", 0.5626, 0.4268, 0.5], ["Al", "1e", "2/3", "1/3", 0], ["Al", "3j", 0.0197, 0.5505, 0], ["Al", "3k", 0.2854, 0.0118, 0.5]], "relaxed_in": "r²SCAN", "starting_structure": "a calculated one from the Alexandria database"}, "values": {"mean_charges_e": {"Ba": 1.32, "Au": -1.24, "Al": 1.75}, "charges_of_unlike_sites_e": {"Au1": -1.47, "Au2": -1.21, "Au3": -0.88, "Au4": -1.41, "Al1": 1.69, "Al2": 1.69, "Al3": 1.82}, "mean_basin_volumes_Å3": {"Ba": 23.9, "Au": 25.1, "Al": 8.2}}, "ground_state": {"method": "r²SCAN", "program": "our DFT code", "energy_above_hull_meV_per_atom": 83, "magnetic_order": "none"}, "run_times": {"this_property": ["Our DFT code, r²SCAN single point with Bader charges (21 atoms, 275 k-points): 30 s on 16 vCPUs (Intel Xeon)."]}}